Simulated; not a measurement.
{"formula": "La2(SeO3)3", "space_group": "Pnma", "property": "point defect", "of": {"defect": "interstitial H"}, "method": {"name": "HSE06 supercell at one k-point, with the atoms held where r²SCAN left them after a search in PBEsol, and corrected for its size", "program": "VASP 6.6.1, with our DFT code for the band gap and the permittivities, and pydefect 0.10.1 for the correction", "known_error": "Hydrogen's levels were 0.09 eV from measured ones on average in eight semiconductors, though in wide gaps it came out deep where a shallow state is also seen."}, "notes": ["Charges from +1 to −1 were calculated, in a supercell of 112 atoms whose images lie 11.1 Å apart. There, at one mean-value k-point, away from Γ, VASP relaxed ten defect structures with PBEsol, and then, with r²SCAN, the best at each charge that the defect held. A relaxation stops, often at its first step in the second functional, once it is predicted to gain under 4 meV more in the first or 8 meV in the second, and that gain is counted. One that runs out of steps may have up to 50 meV left. The size correction (after Kumagai and Oba) uses a static permittivity of 11.0 to 12.3 by axis.", "Only its likeliest places were calculated, so a lower one may have been missed. Only the nearest neighbours are listed, so longer bonds may be left out.", "The remaining notes are on the crystal's structure and ground state.", "The gap in r²SCAN is typically 20 to 30% too narrow, by our tests."], "caution": "Some of these results are doubtful; see the notes after them.", "structure": {"cell": {"a": 8.476, "b": 14.327, "c": 7.1}, "sites": [["La", "8d", 0.1987, 0.0639, 0.1813], ["Se", "4c", 0.4572, 0.25, 0.408], ["Se", "8d", 0.0478, 0.1245, 0.68], ["O", "4c", 0.1565, 0.25, 0.0682], ["O", "8d", 0.0572, 0.6557, 0.7618], ["O", "8d", 0.0745, 0.0403, 0.8508], ["O", "8d", 0.1149, 0.575, 0.413], ["O", "8d", 0.2004, 0.0974, 0.534]], "relaxed_in": "r²SCAN", "starting_structure": "a measured one from the Crystallography Open Database"}, "values": {"host_band_gap_eV": 5.05, "stable_charges": [1, -1], "transition_levels": [{"charges": "+1/-1", "above_valence_band_eV": 3.33, "below_conduction_band_eV": 1.73}]}, "ground_state": {"method": "r²SCAN", "program": "our DFT code", "energy_above_hull_meV_per_atom": 0, "magnetic_order": "none"}, "notes_on_the_results": {"notes": ["VASP then ran HSE06 on three of the defect's structures and on the perfect cell, with the atoms held. Those are the states that were stable in r²SCAN or might become so, and the hybrid hasn't tested any other charge. The valence-band top is the perfect cell's highest level, moved by r²SCAN's step from its k-point to the true top, and the gap of 5.1 eV is HSE06's by our DFT code.", "As the Fermi level rises through the gap, the defect's charge goes from +1 to −1. (+1/−1) lies 3.33 eV above the valence-band top and 1.73 eV below the conduction-band bottom. It takes more than one electron at once (negative U), and there the charge 0 lies 0.53 eV higher.", "Counting from the valence-band top, the study from r²SCAN's energies, in the same gap, has (+1/−1) at 3.15 eV.", "At a charge of +1, it has 1 O at 1.02 Å, and one O atom has moved 1.2 Å off its site. At a charge of −1, it has 1 Se at 1.52 Å.", "Much of the conduction-band bottom lies on La, whose 4f levels r²SCAN misplaces, so the defect's levels are less sure than usual.", "HSE06 often makes so wide a gap too narrow, by a few tenths of an eV or, in the widest, by over 2 eV, so levels may lie further from one edge or both than is given, and one just inside the true gap may be missed.", "The remaining notes are on the crystal's structure and ground state.", "Learned potentials relaxed some other structures of this formula and put them higher, and DFT didn't calculate them, so one may still be lower."]}, "run_times": {"this_property": ["Our DFT code, r²SCAN single point (56 atoms, 12 k-points): 23 s on 4 vCPUs (AMD EPYC).", "Our DFT code, HSE06 single point with band energies (56 atoms, 8 k-points, bands at 1 k-point): 6.2 min on 32 vCPUs (AMD EPYC).", "Our DFT code, r²SCAN single point with band energies (56 atoms, 24 k-points, bands at 4 k-points): 18 s on 16 vCPUs (AMD EPYC).", "Our DFT code, r²SCAN DFPT Γ-point phonons, permittivity and Born charges with their ground state (56 atoms, 12 k-points, further k-points of its own for the field's response): 3.9 min on 16 vCPUs (AMD EPYC).", "pydefect, finite-size charge corrections, 13 runs: 2 to 3 s each on 4 vCPUs, summing to 28 s.", "Its runs, timed or not, include those on the perfect crystal, and the semilocal search for the defect's structures."]}}